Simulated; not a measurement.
{"material": "Al(001) on TiSi₂(111) (C54 structure)", "family": "metal films on silicides and a germanide", "design": {"metal": "Al(001)", "substrate": "TiSi2(111)"}, "interface": "Al(001) on TiSi₂(111) (C54 structure)", "metal_structure": "fcc", "model": "A clean film on a clean face, at 0 K. It is strained to a common cell with at least six of its atoms to a layer, and never to a smaller one or a multiple of that, even where the two lattices match, so it usually meets the face at many different sites. The work of adhesion is the work to part them, or twice the metal's surface energy if that is less. The contact angle follows from it by the Young–Dupré equation.", "method": "r²SCAN+rVV10 with PAW at 450 eV, in the DFT code. The learned potential PET-MAD searched for the face's reconstruction and the film's placing, and DFT relaxed the lowest that it found, with the ceramic's lower half held and the film's outer layers rigid. There is no dipole correction. Each material's crystal and surface energy, and an insulator's band edges, were calculated once beforehand, and aren't among this design's timed runs.", "check_against_measurements": {"summary": "No measurement of wetting was found for these crystals, so the values are unchecked. On insulating oxides and halides, the same method's changes were 0.73 J/m² off, against 0.84 for predicting none.", "properties": {}}, "known_limit": "The work to part is the strained film's, while the metal's surface energy is the unstrained one. The contact angle, the cap on the work of adhesion and any interface energy therefore mix the two, and may be biased where the strain changes the film's area by over 5%, as it does in this cell. The size of that bias wasn't calculated.", "caution": "Some of these results are doubtful; see the notes after them.", "work_of_adhesion_J_per_m2": 2.06, "work_to_part_J_per_m2": 2.06, "work_to_part_before_sides_relax_J_per_m2": 3.1, "work_to_part_by_PET_MAD_J_per_m2": 1.83, "contact_angle_degrees": 44, "metal_surface_energy_J_per_m2": 1.2, "ceramic_surface_energy_mean_of_both_faces_J_per_m2": 1.87, "first_layer_above_highest_ceramic_atom_angstrom": 1.07, "first_layer_to_nearest_ceramic_atom": {"Al–Si": {"least_angstrom": 2.44, "mean_angstrom": 2.53}, "Al–Ti": {"least_angstrom": 2.71, "mean_angstrom": 2.84}}, "in_the_top_angstrom_of_a_cell_of_the_bare_face": "2 Si and 1 Ti", "area_angstrom2": 67.4, "film_principal_strains": [0.053, 0.005], "angle_as_laid_between_film_shortest_in_plane_bond_and_face_shortest_repeat_degrees": 38.5, "k_mesh": [5, 2, 1], "crystals": ["TiSi₂ is indexed in Fddd, with a = 4.771 Å, b = 8.210 Å, c = 8.514 Å, as DFT relaxed it. It started from the Crystallography Open Database's entry 1532210, which PET-MAD relaxed first."], "structure_relaxed_by_PET_MAD": {"cell_angstrom": [[-3.549, 4.73, 0.0], [-10.694, -4.73, 0.0], [0.0, 0.0, 28.777]], "elements": ["Si", "Si", "Si", "Si", "Si", "Si", "Ti", "Ti", "Ti", "Ti", "Ti", "Ti", "Si", "Si", "Si", "Si", "Si", "Si", "Si", "Si", "Si", "Si", "Si", "Si", "Ti", "Ti", "Ti", "Ti", "Ti", "Ti", "Si", "Si", "Si", "Si", "Si", "Si", "Si", "Si", "Si", "Si", "Si", "Si", "Ti", "Ti", "Ti", "Ti", "Ti", "Ti", "Si", "Si", "Si", "Si", "Si", "Si", "Al", "Al", "Al", "Al", "Al", "Al", "Al", "Al", "Al", "Al", "Al", "Al", "Al", "Al", "Al", "Al", "Al", "Al", "Al", "Al", "Al", "Al", "Al", "Al", "Al", "Al", "Al", "Al", "Al", "Al", "Al", "Al"], "positions_angstrom": [[-4.87, -2.09, 5.5], [-3.672, 2.64, 5.5], [-9.618, -2.09, 5.5], [-7.14, 0.714, 6.138], [-2.392, 0.714, 6.138], [-11.888, 0.714, 6.138], [-5.983, 2.984, 6.47], [-11.929, -1.746, 6.47], [-7.182, -1.746, 6.47], [-4.811, 0.208, 7.251], [-10.757, -4.522, 7.251], [-9.558, 0.208, 7.251], [-8.353, 2.415, 7.841], [-3.605, 2.415, 7.841], [-9.552, -2.315, 7.841], [-2.414, -0.378, 8.609], [-11.909, -0.378, 8.609], [-7.161, -0.378, 8.609], [-6.039, 1.83, 8.888], [-11.986, -2.9, 8.888], [-7.238, -2.9, 8.888], [-4.847, -0.939, 9.843], [-3.648, 3.791, 9.843], [-9.595, -0.939, 9.843], [-8.366, 1.25, 10.164], [-3.618, 1.25, 10.164], [-9.564, -3.48, 10.164], [-5.992, 3.161, 11.078], [-11.941, -1.57, 11.088], [-7.192, -1.567, 11.079], [-5.965, 0.644, 11.42], [-1.215, 0.635, 11.43], [-10.715, 0.639, 11.413], [-8.324, 2.555, 12.354], [-3.581, 2.562, 12.352], [-9.529, -2.182, 12.349], [-8.43, 0.072, 12.607], [-3.673, 0.063, 12.595], [-13.172, 0.066, 12.628], [-6.026, 1.992, 13.539], [-11.992, -2.76, 13.546], [-7.228, -2.75, 13.508], [-1.237, -0.534, 13.917], [-10.769, -0.559, 13.84], [-6.018, -0.541, 13.852], [-8.369, 1.377, 14.814], [-3.647, 1.37, 14.749], [-9.635, -3.357, 14.847], [-3.62, -1.118, 15.062], [-13.112, -1.176, 15.117], [-8.414, -1.127, 15.041], [-5.902, 0.854, 15.928], [-12.097, -3.803, 16.066], [-7.246, -3.841, 15.825], [-4.649, 3.075, 16.701], [-7.188, 5.266, 17.313], [-9.552, 3.167, 16.555], [-11.887, 2.397, 17.424], [-13.399, 0.219, 17.36], [-7.222, 2.323, 17.381], [-12.503, 5.007, 17.313], [-14.492, 3.118, 16.761], [-3.153, 3.077, 19.224], [-4.947, 5.55, 18.989], [-7.14, 3.835, 19.51], [-9.406, 2.068, 19.314], [-11.488, 0.143, 19.218], [-8.942, 6.187, 19.271], [-11.092, 4.34, 19.396], [-13.51, 2.542, 19.423], [-5.148, 3.473, 21.282], [-6.923, 5.838, 21.282], [-9.153, 4.064, 21.282], [-11.382, 2.29, 21.282], [-13.612, 0.516, 21.282], [-7.378, 1.699, 21.282], [-13.157, 4.655, 21.282], [-15.387, 2.882, 21.282], [-3.146, 3.177, 23.276], [-4.92, 5.542, 23.276], [-7.15, 3.768, 23.276], [-9.38, 1.995, 23.276], [-11.61, 0.221, 23.276], [-8.925, 6.134, 23.276], [-11.155, 4.36, 23.276], [-13.385, 2.586, 23.276]]}, "structure_relaxed_by_DFT": {"cell_angstrom": [[-3.549, 4.73, 0.0], [-10.694, -4.73, 0.0], [0.0, 0.0, 28.777]], "elements": ["Si", "Si", "Si", "Si", "Si", "Si", "Ti", "Ti", "Ti", "Ti", "Ti", "Ti", "Si", "Si", "Si", "Si", "Si", "Si", "Si", "Si", "Si", "Si", "Si", "Si", "Ti", "Ti", "Ti", "Ti", "Ti", "Ti", "Si", "Si", "Si", "Si", "Si", "Si", "Si", "Si", "Si", "Si", "Si", "Si", "Ti", "Ti", "Ti", "Ti", "Ti", "Ti", "Si", "Si", "Si", "Si", "Si", "Si", "Al", "Al", "Al", "Al", "Al", "Al", "Al", "Al", "Al", "Al", "Al", "Al", "Al", "Al", "Al", "Al", "Al", "Al", "Al", "Al", "Al", "Al", "Al", "Al", "Al", "Al", "Al", "Al", "Al", "Al", "Al", "Al"], "positions_angstrom": [[-4.87, -2.09, 5.5], [-3.672, 2.64, 5.5], [-9.618, -2.09, 5.5], [-7.14, 0.714, 6.138], [-2.392, 0.714, 6.138], [-11.888, 0.714, 6.138], [-5.983, 2.984, 6.47], [-11.929, -1.746, 6.47], [-7.182, -1.746, 6.47], [-4.811, 0.208, 7.251], [-10.757, -4.522, 7.251], [-9.558, 0.208, 7.251], [-8.353, 2.415, 7.841], [-3.605, 2.415, 7.841], [-9.552, -2.315, 7.841], [-2.414, -0.378, 8.609], [-11.909, -0.378, 8.609], [-7.161, -0.378, 8.609], [-6.039, 1.83, 8.888], [-11.986, -2.9, 8.888], [-7.238, -2.9, 8.888], [-4.847, -0.939, 9.843], [-3.648, 3.791, 9.843], [-9.595, -0.939, 9.843], [-8.366, 1.25, 10.164], [-3.618, 1.25, 10.164], [-9.564, -3.48, 10.164], [-6.006, 3.168, 11.07], [-11.953, -1.56, 11.078], [-7.203, -1.561, 11.073], [-5.983, 0.652, 11.433], [-1.234, 0.645, 11.436], [-10.734, 0.648, 11.414], [-8.346, 2.561, 12.34], [-3.613, 2.576, 12.332], [-9.554, -2.175, 12.332], [-8.429, 0.066, 12.611], [-3.671, 0.058, 12.606], [-13.173, 0.057, 12.641], [-6.032, 1.999, 13.582], [-11.994, -2.755, 13.562], [-7.222, -2.748, 13.532], [-1.261, -0.538, 13.914], [-10.788, -0.565, 13.834], [-6.033, -0.546, 13.862], [-8.39, 1.379, 14.808], [-3.671, 1.389, 14.747], [-9.646, -3.355, 14.842], [-3.654, -1.094, 15.075], [-13.128, -1.162, 15.122], [-8.444, -1.125, 15.034], [-5.884, 0.832, 15.958], [-12.103, -3.731, 16.016], [-7.242, -3.858, 15.82], [-4.702, 3.109, 16.67], [-7.118, 5.313, 17.33], [-9.578, 3.156, 16.537], [-11.9, 2.371, 17.396], [-13.473, 0.258, 17.367], [-7.245, 2.311, 17.352], [-12.492, 4.981, 17.296], [-14.501, 3.138, 16.762], [-3.148, 3.024, 19.156], [-4.946, 5.508, 19.1], [-7.146, 3.803, 19.474], [-9.384, 2.027, 19.291], [-11.525, 0.136, 19.216], [-8.957, 6.15, 19.234], [-11.097, 4.304, 19.364], [-13.497, 2.527, 19.381], [-5.15, 3.458, 21.252], [-6.925, 5.823, 21.252], [-9.155, 4.049, 21.252], [-11.385, 2.275, 21.252], [-13.614, 0.501, 21.252], [-7.38, 1.684, 21.252], [-13.159, 4.64, 21.252], [-15.389, 2.867, 21.252], [-3.148, 3.162, 23.247], [-4.923, 5.527, 23.247], [-7.152, 3.754, 23.247], [-9.382, 1.98, 23.247], [-11.612, 0.206, 23.247], [-8.927, 6.119, 23.247], [-11.157, 4.345, 23.247], [-13.387, 2.571, 23.247]]}, "notes_on_the_results": {"warnings": ["The first layer's atoms have moved sideways against one another by 0.7 Å in rms, so that layer has turned or rearranged under the rest of the film, and the results are for that structure. In PET-MAD this placing takes 1.83 J/m² to part, against a median of 1.79 for all 16.", "The ceramic's highest atom, from which the height is taken, is one Si that stands 0.27 Å higher than the top of the bare face. It needn't have risen alone."]}, "run_times": ["search of a film's placings with PET-MAD (86 atoms): 90 s on 16 vCPUs (AMD EPYC).", "r²SCAN+rVV10 relaxation of a slab, 5 runs (32 to 86 atoms): 31 to 256 s each on 16 vCPUs (AMD EPYC)."]}